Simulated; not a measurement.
{"formula": "KNF5", "space_group": "C2/m", "property": "band gap and magnetic moments under pressure", "method": {"name": "r²SCAN+rVV10, from cells of slightly less and more volume with the shape and atoms relaxed, at 0 K", "program": "dft", "known_error": "In our tests of r²SCAN on nine mostly stiff crystals without moments, the gap's dE/d ln V was on average 1.0 eV from the measured one and its dE/dP 7 meV per GPa, though a soft crystal's error per GPa can be many times that, and those tests say nothing of a magnet's slopes."}, "notes": ["Its molecules, chains or layers are only weakly bound to one another, so the modulus, and any slope per GPa, is rough.", "The remaining notes are on the crystal's structure and ground state.", "Where the moments lie on non-metals, the gap in r²SCAN+rVV10 can be far narrower than a hybrid functional's.", "r²SCAN+rVV10 can choose the wrong magnetic order, or give one to a crystal that really has none."], "caution": "Some of these results are doubtful; see the notes after them.", "values": {"gap_slope_with_pressure_meV_per_GPa": -65.1, "gap_slope_with_log_volume_eV": 0.77, "least_direct_gap_slope_with_log_volume_eV": 0.88, "log_moment_slope_with_log_volume": 0.0, "hydrostatic_bulk_modulus_GPa": 11.8}, "structure": {"cell": {"a": 7.045, "b": 7.272, "c": 8.402, "beta": 97.17}, "sites": [["K", "4e", 0.25, 0.25, 0], ["N", "4i", 0.2145, 0, 0.4193], ["F", "4i", 0.0135, 0, 0.1171], ["F", "4i", 0.2982, 0, 0.5761], ["F", "4i", 0.4802, 0, 0.8833], ["F", "8j", 0.1942, 0.3523, 0.6428]], "relaxed_in": "r²SCAN+rVV10", "starting_structure": "a calculated one from the Alexandria database"}, "ground_state": {"method": "r²SCAN+rVV10", "program": "dft", "energy_above_hull_meV_per_atom": 28, "band_gap_eV": 2.53, "magnetic_order": "ferromagnetic", "kind_of_order_is_decided_in_this_method": false}, "notes_on_the_results": {"notes": ["With 2% less and more volume (steps of 0.02 in ln V), and the shape and atoms relaxed, in the same magnetic order, the pressure changes by +0.26 and −0.21 GPa, which is a bulk modulus of 11.8 GPa. Each 1% of volume changes a by 0.31%, b by 0.04% and c by 0.67%, and the angles too.", "The r²SCAN+rVV10 gap changes by −16 meV when squeezed and by +15 meV when stretched, so dE/d ln V is 0.77 eV and dE/dP is −65.1 meV per GPa.", "The least direct gap changes by −18 meV when squeezed and by +17 meV when stretched, so its dE/d ln V is 0.88 eV and its dE/dP is −74.9 meV per GPa.", "The integral of the spin density's size, which is 0.16 μB per atom, changes by −0.01% when squeezed and by +0.01% when stretched, so d ln m/d ln V is 0.00. The net moment doesn't change.", "Its elastic constants didn't settle whether the structure is mechanically stable, and these results are for it with its symmetry kept.", "A slope of under 1 eV in the volume is within the method's error, so even its sign is unsure.", "The remaining notes are on the crystal's structure and ground state.", "The crystal's relaxation began in space group P-1 with 14 atoms in the primitive cell, and ended within 0.03 Å of the higher symmetry of space group C2/m.", "The magnetic order is undecided, since the lowest states are too close to rank with confidence."]}, "run_times": {"this_property": ["r²SCAN+rVV10 relaxation in a fixed cell, 11 runs (14 atoms, 216 k-points, spin-polarised): from 20 s (4 steps) to 96 s (7 steps) on 16 vCPUs, summing to 12 min.", "r²SCAN+rVV10 single point with band energies, 3 runs (14 atoms, 216 k-points, spin-polarised): from 20 s (bands at 97 k-points) to 81 s (bands at 95 k-points) on 16 vCPUs (Intel Xeon), summing to 2.2 min.", "Together these used 3.8 vCPU-hours."]}}